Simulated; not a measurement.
{"material": "amorphous Si₆₁Y₃₉ oxynitride with 57% N", "nominal_atomic_percent": {"N": 33.3, "O": 25.12, "Si": 25.37, "Y": 16.22}, "how_its_cells_were_made": "The learned potential PET-MAD-S 1.6 cooled 6 melts of about 100 atoms (starting temperature 3800 to 4200 K) at 85 to 93 K/ps, with its pressure corrected to DFT's, to 45% of their starting temperature, and then to 300 K in a few ps. VASP, in r²SCAN+rVV10 without spin, then relaxed each glass's atoms and volume at 0 K. Springs kept the hot anions from pairing. So fast a quench leaves more disorder than a real glass has, and the composition may really crystallise or unmix.", "cell": "Number 1 of 6. One cell's values scatter about the glass's.", "atoms_in_the_cell": {"N": 34, "O": 25, "Si": 26, "Y": 16}, "structure": {"method": "A learned potential's quench, last relaxed in r²SCAN+rVV10 by our DFT code.", "cubic_cell_side_angstrom": 10.915, "positions_angstrom": {"N": [[6.77, 10.53, 8.73], [0.61, 8.93, 6.82], [1.23, 0.67, 10.39], [4.64, 4.13, 10.7], [0.3, 6.45, 8.39], [10.23, 0.92, 8.29], [9.54, 0.43, 0.39], [0.11, 5.92, 4.04], [7.14, 1.34, 1.48], [1.63, 5.47, 10.54], [5.53, 2.06, 9.3], [8.93, 1.14, 3.27], [2.91, 9.28, 1.34], [2.16, 0.19, 7.92], [3.64, 0.7, 1.97], [5.16, 10.35, 0.14], [7.23, 8.35, 10.62], [3.78, 5.92, 1.78], [1.69, 8.27, 10.07], [8.12, 6.15, 9.06], [4.89, 8.33, 9.3], [4.49, 3.28, 2.47], [8.82, 4.79, 5.24], [9.67, 7.5, 5.99], [8.38, 9.64, 2.58], [3.54, 5.05, 4.42], [2.88, 7.62, 4.1], [7.13, 10.64, 5.15], [6.46, 5.44, 1.51], [1.3, 6.97, 1.87], [9.73, 10.31, 5.24], [0.37, 8.62, 3.84], [2.67, 2.39, 4.17], [5.23, 1.18, 6.65]], "O": [[6.1, 4.57, 5.93], [6.72, 2.35, 4.3], [3.08, 6.62, 8.3], [10.63, 2.58, 5.89], [5.72, 4.79, 8.43], [4.78, 0.74, 4.22], [3.67, 3.47, 7.89], [0.37, 9.32, 1.26], [5.2, 9.37, 2.8], [10.45, 2.85, 10.84], [5.46, 6.94, 3.81], [5.0, 7.32, 6.63], [9.78, 7.69, 10.73], [7.87, 3.83, 10.72], [0.57, 1.46, 2.09], [9.32, 8.61, 8.45], [8.38, 6.89, 3.63], [2.43, 10.45, 5.29], [9.58, 3.58, 8.27], [1.8, 4.27, 2.28], [7.64, 1.83, 7.65], [1.15, 2.6, 8.07], [3.35, 9.03, 7.14], [8.15, 3.66, 2.58], [9.27, 5.53, 1.2]], "Si": [[7.6, 2.11, 2.92], [6.1, 9.46, 9.89], [10.5, 2.49, 7.48], [6.07, 1.03, 5.19], [10.57, 8.89, 5.32], [8.52, 10.56, 4.13], [4.8, 3.58, 9.1], [9.5, 6.26, 4.81], [4.87, 4.65, 1.35], [3.93, 1.72, 3.23], [1.69, 6.68, 9.34], [0.09, 1.45, 0.56], [4.16, 7.83, 7.91], [7.94, 4.63, 1.19], [1.27, 7.19, 3.68], [1.66, 8.34, 0.88], [4.33, 10.09, 1.62], [8.52, 0.25, 1.73], [3.92, 6.42, 3.5], [6.17, 1.12, 8.07], [3.0, 3.87, 3.38], [1.99, 9.88, 6.77], [1.0, 1.09, 8.77], [2.1, 5.57, 1.24], [10.51, 7.65, 7.48], [8.52, 7.63, 9.7]], "Y": [[4.22, 5.21, 6.58], [6.04, 6.23, 10.03], [10.43, 3.57, 4.02], [9.93, 7.6, 2.07], [3.13, 10.04, 9.9], [5.15, 1.79, 0.55], [4.46, 8.99, 4.95], [6.77, 8.01, 2.25], [8.56, 10.59, 7.15], [8.48, 1.94, 9.87], [1.5, 10.6, 2.93], [10.22, 5.0, 10.02], [7.76, 4.54, 7.33], [3.05, 1.8, 6.46], [10.57, 9.71, 10.11], [6.86, 5.01, 4.08]]}}, "density": {"method": "The volume that VASP's r²SCAN+rVV10 gave after the learned potential's quench.", "known_error": "It was 4% from the measured density (root mean square) in 45 oxide glasses and dense films.", "g_per_cm3": 3.87}, "thermal_conductivity": {"method": "Calculated by the harmonic theory of Allen and Feldman, in r²SCAN+rVV10 without spin, by our plane-wave PAW DFT code. That relaxed the cell's atoms again at its volume, to 0.003 eV/Å, and found its force constants by perturbation theory, at 500 eV and Γ. They were interpolated to 4×4×4 wavevectors, with the long-ranged forces of the Born charges. A mode's diffusivity sums its couplings to the others by the heat flux, and we gave that sum's delta function a Gaussian's standard deviation of 1.4 meV, which is four spacings of the lower half of the modes. The modes have Bose–Einstein statistics, and the structure is frozen at every temperature. Anharmonicity, the long free paths of sound waves, any electrons' heat and a film's interfaces are left out.", "known_error": "It usually reads low, and it failed its check on films. For about 55 bulk oxide glasses at room temperature, it gave a median 0.8 of the measured value, and 0.65 to 1.1 for eight in ten. About a quarter of those were measured as diffusivities, which we multiplied by our own heat capacities. For 19 oxide and nitride films the median was 0.8 too, but that range was 0.5 to 1.6, and it predicted the changes between one laboratory's films no better than assuming none. In–Zn and In–Ga–Zn oxides read 0.45 to 0.75, and no oxide of Hf or Zr could be checked. Other temperatures are nearly unchecked, and the cold values can be much lower still, as Si₃N₄'s was at 100 K.", "at_300_k_w_per_m_k": 0.775, "along_x_y_and_z_at_300_k_w_per_m_k": [0.7, 0.726, 0.899], "by_temperature_w_per_m_k": {"100 K": 0.373, "150 K": 0.524, "200 K": 0.634, "250 K": 0.715, "300 K": 0.775, "400 K": 0.856, "500 K": 0.904, "600 K": 0.935}}, "dielectric_response": {"method": "Perturbation theory in r²SCAN+rVV10 by our DFT code, on a shifted 2×2×2 mesh, with the ions' part from the harmonic modes at Γ. One soft mode can dominate that part in a cell.", "known_error": "These weren't themselves checked against measurements. In 356 oxide cells both constants were a median 2% above those of a method in VASP, whose static constant erred by about 25% against measured oxides. That one was 1.6 to 1.8 times too high for five of nine films with much La or Zr, and only 0.4 to 0.6 of the four highest measured constants, those of Nb₂O₅, SrTa₂O₆, LaLuO₃ and a bismuth borate.", "electronic_dielectric_constant": 3.96, "static_dielectric_constant": 12.0, "mean_born_charges_e": {"N": -2.49, "O": -2.15, "Si": 3.07, "Y": 3.66}}, "run_times": ["r²SCAN+rVV10 relaxation, perturbation theory with a field and Allen–Feldman sums in our DFT code (101 atoms): 419 s on 16 vCPUs (AMD EPYC)."]}